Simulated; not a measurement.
{"formula": "Zr3Pd2CuAl3", "space_group": "P-62m", "property": "optical response and colour of a metal", "method": {"name": "r²SCAN", "program": "dft", "known_error": "In our tests on 21 metals, its reflectance near 633 nm missed the measured one by 4 percentage points in the median, but by 19 to 28 in copper, TiN and AuAl₂, and in an earlier test by 38 in VN."}, "notes": ["The spectrum is that of independent particles, without local fields or spin–orbit coupling. The free electrons' damping isn't calculated, but taken as 0.1 eV. The transitions between bands are smeared by 0.1 eV, and their lifetimes, which would smooth peaks and dips, are left out.", "A reflectance is a flat surface's at normal incidence, and the colour is that of its mirror reflection in daylight. They and ε are means over polarisations. The film is free-standing and has that mean ε, and the sunlight is AM1.5G. The sphere is far smaller than the wavelength, and a value for a range is a mean over photon energy.", "The lowest plasmon is taken as the first energy at which ε₁ rises through zero with an ε₂ under 2, or under 5 if that zero is sharp. The strongest peak of energy loss can lie far higher. Over 8 eV ε₁ often grazes zero, so the plasmon can be many eV wide, and another zero could have counted. Its energy hasn't been tested against measurement."], "values": {"unscreened_plasma_energy_of_free_electrons_eV": 2.69, "least_unscreened_plasma_energy_over_polarisations_eV": 1.85, "polarisation_of_plasmon_and_onset": "along c", "lowest_plasmon_eV": 15.69, "interband_onset_eV": null, "reflectance_percent": {"450 nm": 54, "550 nm": 58, "633 nm": 58, "650 nm": 59}, "permittivity_at_633_nm": {"ε1": -0.4, "ε2": 26}, "interband_ε2": {"0.5 eV": 34, "0.75 eV": 53, "1 eV": 39, "1.25 eV": 31, "1.5 eV": 35, "2 eV": 25, "3 eV": 13, "5 eV": 12}, "plasmonic_quality_−ε1/ε2_at_633_nm": 0.02, "colour_CIELAB": {"L*": 81, "a*": -3, "b*": 3, "C*": 4}, "sunlight_absorbed_by_an_opaque_piece_percent": 41, "daylight_through_a_10_nm_film_percent": 18, "width_of_hyperbolic_range_eV": 0.0, "absorption_of_a_small_sphere_in_water_um2_per_um3": {"400 to 700 nm": 15, "700 to 1350 nm": 3.9}, "mean_interband_ε2_from_800_to_2500_nm": 39}, "structure": {"cell": {"a": 7.084, "c": 3.586}, "sites": [["Zr", "3f", 0.3996, 0, 0], ["Pd", "2d", "1/3", "2/3", 0.5], ["Cu", "1a", 0, 0, 0], ["Al", "3g", 0.7537, 0, 0.5]], "relaxed_in": "r²SCAN", "starting_structure": "a calculated one from the Alexandria database"}, "ground_state": {"method": "r²SCAN", "program": "dft", "energy_above_hull_meV_per_atom": 35, "magnetic_order": "none"}, "notes_on_the_results": {"notes": ["The free electrons' plasma energy is 2.69 eV (1.8 across c and 3.9 along c). The plasmon is given for light polarised along c, where the crystal conducts best. That polarisation's ε₁ first rises through zero at 1.18 eV, but with an ε₂ of 30 that is too damped to count as a plasmon. The lowest zero that is sharp, or has little loss, is the plasmon at 15.69 eV.", "Up to 8 eV, the mean ε₂ of the transitions between bands has local peaks of 53 at 0.8 eV and 12 at 5.1 eV. For light polarised along c, the ε₂ of the transitions between bands is already over 1 at 0.3 eV, the lowest energy that is looked at, so no onset is given. A clear window, in which it stays under 1 just above the plasmon, is looked for only where the plasmon lies under 5 eV.", "At 633 nm, by axis, ε is 0.74 + 30i across c and −2.7 + 18i along c. Depending on the polarisation, it reflects 59% across c and 55% along c, a contrast of 4 points.", "The absorption of a small sphere of it in water has no strong, clear peak between 0.5 and 5 eV, but rises to 42 μm² per μm³ by 5 eV. The sphere's plasmon needs ε₁ near −3.5 and a small ε₂.", "From 3.80 eV to 4.78 eV, ε₁ is negative for one polarisation and positive for another, and that is the widest of several such stretches. But to count as hyperbolic it has to be larger in size than ε₂ in both, and no such range is 0.05 eV wide. Within that stretch it comes nearest at 4.07 eV, where ε is 3.0 + 8.4i across c and −3.3 + 9.1i along c."]}, "run_times": {"this_property": ["r²SCAN single point with independent-particle optics (9 atoms, 432 k-points, 123 bands, k·p interpolation between the k-points): 78 s on 4 vCPUs (AMD EPYC)."]}}